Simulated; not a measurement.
{"title": "Hydrogen abstraction by a radical, on α-cristobalite SiO₂(101) with 4.9 single silanols per nm²: first Zr(NMe₂)₄ binds at O–H and loses NMe₂ as HNMe₂; and in this step the radical O takes a hydrogen from the grafted group's NMe₂", "sort": "hydrogen abstraction by a radical", "process": "Steps of this sort occur in a plasma's half-cycle of atomic layer deposition. These molecules and this surface are one of many combinations that were calculated for comparison, and need not be a working process.", "equation": "O–Zr(NMe₂)₃* + O → O–Zr(NMe₂)₂(NMeCH₂)* + OH", "notation": "A star marks what is bound to the surface. The atoms before a grafted atom count the surface's hydrogens that its ligands have taken, and it may be bonded to more. NMe₂ is dimethylamido.", "surface": "α-cristobalite SiO₂(101) with 4.9 single silanols per nm², carrying the product of O–H* + Zr(NMe₂)₄ → O–Zr(NMe₂)₃* + HNMe₂. Its Zr atom is bonded to one O and one OH of the face's own", "molecules": ["Zr(NMe₂)₄, tetrakis(dimethylamido)zirconium (TDMAZ)", "O, oxygen atom"], "series": [{"series": "on several surfaces: first Zr(NMe₂)₄ binds at X–H and loses NMe₂ as HNMe₂; and in this step the radical O takes a hydrogen from the grafted group's NMe₂", "what_changes": "the surface", "here": "α-cristobalite SiO₂(101) with 4.9 single silanols per nm²"}, {"series": "on α-cristobalite SiO₂(101) with 4.9 single silanols per nm²: first M(NMe₂)₄ binds at O–H and loses NMe₂ as HNMe₂; and in this step the radical O takes a hydrogen from the grafted group's NMe₂", "what_changes": "the central atom M", "here": "Zr"}, {"series": "on α-cristobalite SiO₂(101) with 4.9 single silanols per nm²: first ZrL₄ binds at O–H and loses L as HL; and in this step the radical O takes a hydrogen from the grafted group's L", "what_changes": "the ligand L", "here": "NMe₂"}, {"series": "on α-cristobalite SiO₂(101) with 4.9 single silanols per nm²: first a precursor of Zr binds at O–H and loses NMe₂ as HNMe₂; and in this step the radical O takes a hydrogen from the grafted group's NMe₂", "what_changes": "the rest of the precursor", "here": "Zr(NMe₂)₄"}, {"series": "on α-cristobalite SiO₂(101) with 4.9 single silanols per nm²: first Zr(NMe₂)₄ binds at O–H and loses NMe₂ as HNMe₂; and in this step the radical R takes a hydrogen from the grafted group's NMe₂", "what_changes": "the radical R", "here": "O"}], "method": {"slab": "The slab was cut from the bulk crystal, with two sheets of tetrahedra. Its lowest layers are held at the bulk's places, and their cut bonds are capped with H. Its top was annealed with the learned potential PET-MAD-S 1.6, and r²SCAN+rVV10 then chose among several forms. The cell has r²SCAN+rVV10's own lattice constants. For this record DFT relaxed all but the 40 held atoms of the slab's 139 (ZrSi₃₂C₆H₃₃N₃O₆₄), in a periodic cell of 12.86 by 12.86 Å at 99° (1.63 nm²) that is 27.5 Å high.", "dft": "Plane-wave PAW DFT in our DFT code, with a cutoff of 540 eV (around which the plane waves fade out), the Γ point alone, Gaussian smearing of 0.01 eV and a dipole correction. Each gas is one molecule in a box, at the same cutoff. Structures were converged on r²SCAN+rVV10's own forces, to 0.03 eV/Å unless a doubt says otherwise, by our optimiser, in which a learned potential only chooses the next point. Each energy is then a single point with a search for lower electronic states, magnetic ones included. The values in HSE06-D3(BJ), rev-vdW-DF2, RPBE and ωB97M-V are such single points on r²SCAN+rVV10's structures, and not those methods' own minima or saddles. RPBE has no dispersion term, so can put a state that dispersion binds, as it does a large adsorbed molecule, far too high.", "search": "The radical was set down by rule at the 2 most open sites, and the path was sought in DFT from there. A wider search, with a learned potential, gave no path that DFT followed without other bonds changing. Another path, or another reaction altogether, may exist.", "zero_point_terms": "They are harmonic, from the vibrations of 9 atoms at and around the reacting bonds, with all the others held. Each is for r²SCAN+rVV10's own states, and needn't suit a method whose value is between others.", "warnings": "The optimiser's points go through the program's interface for dynamics, which can warn of a trajectory's energy whenever the search jumps to an unrelated structure. A real change of electronic state at a given structure shows against its single point, and is then listed as a doubt."}, "known_errors": ["This sort of step hasn't been checked against measurements. Where 17 of our saddles' energies from the gas were set against experiments, mostly for small molecules on silicon and metals, r²SCAN+rVV10 was off by 0.38 eV on average (70% of their mean size), and too low in 16. On the same structures the error was 0.30 eV (55%) in rev-vdW-DF2, 0.28 eV (51%) in RPBE.", "On our structures, mostly of non-metals, VASP's single points repeated 133 of r²SCAN+rVV10's barriers to 0.008 eV on average (1% of their mean size), and 159 reaction energies to 0.012 eV (1%). A finer k-mesh moved such values by under 0.01 eV on average (under 1%), and by 0.17 eV at most.", "Energies are electronic ones, extrapolated to no smearing, with no zero-point, thermal or entropy terms and no spin–orbit coupling. They hold for this slab and coverage, and the slab's size wasn't varied for this case."], "doubts": ["Some of these results are doubtful; see the notes after them."], "reacting_bonds": {"where_the_product's_search_began": "from a CH₃ bonded to one N", "bonds_to_form": ["O140–H129"], "bonds_to_break": ["C124–H129"]}, "outcome": "No path for this step was found, so the barrier is unknown. One search ended thus: “What was to leave only moved into another bond.” The surface after the step is the product that the potential put first, relaxed by DFT. The lowest product found is another.", "values": [{"quantity": "barrier", "definition": "No path was found.", "eV": null}, {"quantity": "reaction energy, with further reactions", "definition": "The energy of the products apart less that of the reactants apart. It's negative where the step releases energy. It isn't that of the equation as written, since other bonds have changed too (in the surface after the step, H109–N132 formed).", "eV": {"r²SCAN+rVV10": -1.34, "HSE06-D3(BJ)": -1.07, "rev-vdW-DF2": -1.3, "RPBE": -1.07, "ωB97M-V": -1.2}, "agreement": "The slab's 4 methods with dispersion agree on the sign, and span 0.27 eV, or 20% of r²SCAN+rVV10's value. RPBE, without dispersion, has the same sign as r²SCAN+rVV10.", "zero_point_term_to_add_eV": {"r²SCAN+rVV10": -0.06}}, {"quantity": "reaction energy to the lowest product found", "definition": "The same equation's energy, to the lowest product of a separate search over sites and conformers, which was built by rule and relaxed by DFT. No path to that product was calculated. This case's series take this value. Its route or site, before it relaxed: from a CH₃ bonded to one N. In it C124 is bonded to H128, H130, N123 and Zr112.", "eV": {"r²SCAN+rVV10": -0.84, "HSE06-D3(BJ)": -0.65, "rev-vdW-DF2": -0.86, "RPBE": -0.73, "ωB97M-V": -0.63}, "agreement": "The slab's 4 methods with dispersion agree on the sign, and span 0.23 eV, or 27% of r²SCAN+rVV10's value. RPBE, without dispersion, has the same sign as r²SCAN+rVV10."}], "states": {"about": "All of these are r²SCAN+rVV10's, unless a key names another method. An atom's number is its place in the cell, and a bonded neighbour is any atom within about 1.3 times the sum of the covalent radii, which at a saddle can be a mere contact. Stiff vibrations are the harmonic ones above 1300 cm⁻¹, of the atoms around the reacting bonds alone. Atoms' moments are Hirshfeld's. A slab's gap and edges are those of the whole thin slab at its k-points, surface states and underside included, so they aren't the material's own. Where a molecule has no bound empty level, its LUMO is a state of its box. The dipole is the whole cell's, and is positive where its positive end is on top.", "in_order": [{"state": "the surface before the step", "is": "a minimum", "lengths_Å": {"C124–H129": 1.1}, "stiff_vibrations_per_cm": [1436, 1481, 1500, 2505, 2953, 2990, 3112], "bonded_neighbours_Å": {"C124": "H128 1.09, H129 1.10, H130 1.10, N123 1.47", "H129": "C124 1.10"}, "bader_charges_e": {"C124": 0.36, "H129": -0.02}, "gap_eV": {"r²SCAN+rVV10": 3.81, "HSE06-D3(BJ)": 4.58}, "band_edges_from_the_vacuum_eV": {"r²SCAN+rVV10": {"highest_filled": -4.99, "lowest_empty": -1.18}, "HSE06-D3(BJ)": {"highest_filled": -5.61, "lowest_empty": -1.03}}, "dipole_e_Å": 0.34}, {"state": "the arriving gas", "is": "an atom of O", "bonded_neighbours_Å": {"O140": "none"}, "bader_charges_e": {"O140": 0.0}, "moments_muB": {"molecule": 2.0, "O140": 2.0}}, {"state": "the surface after the step", "is": "a minimum", "stiff_vibrations_per_cm": [1435, 1508, 3112, 3246, 3405], "bonded_neighbours_Å": {"C124": "H128 1.08, H130 1.09, N123 1.35"}, "bader_charges_e": {"C124": 0.43}, "moments_muB": {"cell": 1.0, "C124": 0.47, "Zr112": 0.24}, "gap_eV": {"r²SCAN+rVV10": 1.45, "HSE06-D3(BJ)": 2.01}, "band_edges_from_the_vacuum_eV": {"r²SCAN+rVV10": {"highest_filled": -2.68, "lowest_empty": -1.23}, "HSE06-D3(BJ)": {"highest_filled": -3.0, "lowest_empty": -0.99}}, "dipole_e_Å": 0.68, "other_bonds_since_the_reactants": "O105–Zr112 and H109–N132 formed, and O105–H109 parted"}, {"state": "the leaving gas", "is": "a molecule of HO", "lengths_Å": {"O140–H129": 0.97}, "stiff_vibrations_per_cm": [3714], "bonded_neighbours_Å": {"H129": "O140 0.97", "O140": "H129 0.97"}, "bader_charges_e": {"H129": 0.56, "O140": -0.56}, "moments_muB": {"molecule": 1.0, "O140": 0.96}, "homo_lumo_gap_eV": {"r²SCAN+rVV10": 2.34, "HSE06-D3(BJ)": 4.1}}]}, "structures": {"about": "Positions in Å of the reacting groups and the atoms that hold them, with the vacuum along +z. The slab is periodic in its plane, so two bonded atoms may be printed a cell apart. The minima and saddles are r²SCAN+rVV10's.", "the surface before the step": "N123 2.78 13.78 15.89; C124 2.25 14.39 17.11; H128 1.35 13.88 17.44; H129 2.99 14.36 17.93; H130 2.01 15.45 16.94", "the surface after the step": "N123 3.68 14.10 16.00; C124 4.37 15.03 15.31; H128 4.15 15.18 14.26; H130 5.11 15.65 15.80"}, "notes_on_the_results": {"doubts": ["The prepared surface is metastable. In r²SCAN+rVV10 the step before also gave a product 0.29 eV lower, in which a further proton or ligand had moved.", "By the surface after the step, H109–N132 formed, and O105–H109 parted too. The equation doesn't show that, and the energies include it."]}, "run_times": ["search for the lowest product with the learned potential PET-MAD and D3(BJ), 2 runs (140 to 149 atoms): 882 to 1,215 s each on 16 vCPUs (AMD EPYC).", "first guesses at the step's saddles with the learned potential PET-MAD and D3(BJ) (149 atoms): 627 s on 16 vCPUs (AMD EPYC).", "relaxations with a learned potential, and not DFT (139 atoms): 58 s on one shared H100.", "checks of the proposed structures with the learned potential PET-MAD and D3(BJ) (149 atoms): 53 s on 8 vCPUs (AMD EPYC).", "r²SCAN+rVV10 relaxation in our DFT code, with the learned potential PET-MAD choosing the steps, 15 runs (112 to 139 atoms): 32 to 1,137 s each on 16 vCPUs (AMD EPYC, Intel Xeon).", "r²SCAN+rVV10 single point in our DFT code, with a search for lower electronic states, 15 runs (112 to 139 atoms): 43 to 205 s each on 16 vCPUs (AMD EPYC, Intel Xeon, Intel Xeon 6975P-C).", "r²SCAN+rVV10 relaxation of a molecule in our DFT code, with the learned potential PET-MAD choosing the steps (37 atoms): 56 s on 16 vCPUs (AMD EPYC).", "r²SCAN+rVV10 single point of a molecule in our DFT code, with a search for lower electronic states (37 atoms): 48 s on 16 vCPUs (AMD EPYC).", "r²SCAN+rVV10 relaxation of a molecule in our DFT code, with the learned potential PET-MAD choosing the steps, 2 runs (1 to 2 atoms): 26 to 45 s each on 8 vCPUs (AMD EPYC, Intel Xeon).", "r²SCAN+rVV10 single point of a molecule in our DFT code, with a search for lower electronic states, 2 runs (1 to 2 atoms): 25 to 51 s each on 8 vCPUs (AMD EPYC, Intel Xeon).", "r²SCAN+rVV10 search for saddles and their ends in our DFT code, with the learned potential PET-MAD choosing the steps (140 atoms): 22,719 s on 16 vCPUs (Intel Xeon).", "rev-vdW-DF2 single point in our DFT code, with a search for lower electronic states, 6 runs (138 to 139 atoms): 42 to 175 s each on 16 vCPUs (AMD EPYC, AMD EPYC 9755, Intel Xeon).", "RPBE single point in our DFT code, with a search for lower electronic states, 6 runs (138 to 139 atoms): 24 to 136 s each on 16 vCPUs (AMD EPYC, Intel Xeon).", "HSE06-D3(BJ) single point in our DFT code, with a search for lower electronic states, 4 runs (138 atoms): 15 to 38 s each on one H100.", "ωB97M-V single point in our DFT code, with a search for lower electronic states, 4 runs (138 atoms): 37 to 83 s each on one H100.", "rev-vdW-DF2 single point of a molecule in our DFT code, with a search for lower electronic states, 2 runs (1 to 2 atoms): 21 to 101 s each on 8 vCPUs (AMD EPYC, Intel Xeon).", "RPBE single point of a molecule in our DFT code, with a search for lower electronic states, 2 runs (1 to 2 atoms): 10 to 30 s each on 8 vCPUs (AMD EPYC, Intel Xeon).", "HSE06-D3(BJ) single point of a molecule in our DFT code, with a search for lower electronic states, 2 runs (1 to 2 atoms): 10 to 37 s each on 8 vCPUs (AMD EPYC, Intel Xeon).", "ωB97M-V single point of a molecule in our DFT code, with a search for lower electronic states, 2 runs (1 to 2 atoms): 20 to 105 s each on 8 vCPUs (AMD EPYC, Intel Xeon).", "HSE06-D3(BJ) single point in our DFT code, with a search for lower electronic states, 2 runs (139 atoms): 14 to 22 s each on one H200.", "ωB97M-V single point in our DFT code, with a search for lower electronic states, 2 runs (139 atoms): 27 to 31 s each on one H200.", "r²SCAN+rVV10 force constants by finite differences in our DFT code, 4 runs (138 to 139 atoms): 435 to 1,194 s each on 16 vCPUs (AMD EPYC, Intel Xeon).", "r²SCAN+rVV10 force constants by finite differences in our DFT code, 2 runs (1 to 2 atoms): 32 to 209 s each on 8 vCPUs (AMD EPYC, Intel Xeon).", "search for the step's paths with the learned potential PET-MAD and D3(BJ) (140 atoms): 5,228 s on 16 vCPUs (AMD EPYC)."]}